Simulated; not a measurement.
{"formula": "Rb3PbMg2F9", "space_group": "P-3m1", "property": "refractive index and optical absorption", "method": {"name": "r²SCAN by independent particles, moved to HSE06's gap, without excitons, local fields, phonons or spin–orbit coupling", "program": "dft", "known_error": "In our tests on 54 crystals with direct gaps over 1.2 eV, it missed the refractive index measured below the gap by 3% on average, while Abbe numbers were about a quarter too high, and absorption near the edge was often only half the measured."}, "notes": ["If p, d or f levels of Pb form a band edge, spin–orbit coupling mixes them, which can shrink the spread between polarisations.", "The onsets share the error of HSE06's gap. In our tests on ten halides of Tl or Pb, HSE06 without spin–orbit coupling missed the measured gap by 0.3 eV on average, either way.", "In our tests on five halides of Tl or Pb, HSE06's gap with the coupling was 0.4 to 1.0 eV narrower than the measured one.", "The remaining notes are on the crystal's structure and ground state.", "Without spin–orbit coupling, the gap in r²SCAN of a halide of Tl or Pb is typically about 10% too narrow.", "With spin–orbit coupling a gap in r²SCAN is usually too narrow, so it needn't be nearer the real one than the gap without."], "caution": "Some of these results are doubtful; see the notes after them.", "structure": {"cell": {"a": 6.004, "c": 7.554}, "sites": [["Rb", "1a", 0, 0, 0], ["Rb", "2d", "1/3", "2/3", 0.3214], ["Pb", "1b", 0, 0, 0.5], ["Mg", "2d", "1/3", "2/3", 0.8545], ["F", "3e", 0.5, 0, 0], ["F", "6i", 0.1807, 0.8193, 0.6976]], "relaxed_in": "r²SCAN", "starting_structure": "a calculated one from the Alexandria database"}, "values": {"refractive_index_at_long_wavelengths": 1.53, "electronic_permittivity": 2.35, "refractive_index_at_589_nm": 1.55, "birefringence_at_long_wavelengths": 0.003, "birefringence_at_589_nm": 0.002, "abbe_number": 58, "onset_of_direct_absorption_at_1_per_μm_eV": 6.74, "onset_above_band_gap_eV": 0.06, "onset_of_direct_absorption_at_10_per_μm_eV": 6.75, "direct_absorption_at_589_nm_per_μm": 0, "efficiency_of_an_ideal_solar_cell_0.5_μm_thick_by_direct_absorption_percent": 0.0}, "ground_state": {"method": "r²SCAN", "program": "dft", "energy_above_hull_meV_per_atom": 22, "magnetic_order": "none"}, "notes_on_the_results": {"notes": ["Every transition is moved up by 0.86 eV, which makes the least direct gap 6.74 eV, as in HSE06. The band gap in HSE06 is 6.69 eV, and without phonons nothing is absorbed between the two.", "The transition across r²SCAN's least direct gap, at M, is allowed: its Kane energy 2|p|²/m is 1.91 eV, as a mean over polarisations (2.9 across c and 0.02 along c).", "Some polarisation reaches 1 per μm at 6.74 eV, and at 6.88 eV all of them do, a spread of 0.14 eV. By axis, it is first reached at 6.74 eV across c and 6.88 eV along c.", "Up to 14 eV, the mean ε₂, smoothed by 0.1 eV, has 7 peaks, of which the lowest in energy and the most prominent are 2.3 at 6.9 eV, 2.1 at 7.3 eV, 1.6 at 9.7 eV and 1.9 at 13.8 eV.", "Spin–orbit coupling, which is left out, narrows the least direct gap by 0.63 eV, and may move the onsets by as much."]}, "run_times": {"this_property": ["HSE06 single point with band energies (15 atoms, 18 k-points, bands at 2 k-points): 14 s on 16 vCPUs (Intel Xeon).", "r²SCAN single point with independent-particle optics (15 atoms, 100 k-points, 115 bands, k·p interpolation between the k-points): 28 s on 4 vCPUs (AMD EPYC).", "r²SCAN single point with independent-particle optics (15 atoms, 100 k-points, 1 k-point for the optics, 34 empty bands): 10 s on 4 vCPUs (AMD EPYC).", "Together these used 6.3 vCPU-minutes."]}}